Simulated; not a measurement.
{"formula": "Ag2CdSiS4", "space_group": "I-42m", "property": "effective masses", "method": {"name": "r²SCAN without spin–orbit coupling or phonons, as the bare bands' conductivity masses, averaged over each edge's carriers at 300 K", "program": "The DFT code and BoltzTraP2 26.3.1", "known_error": "In our tests against HSE06 with spin–orbit coupling, r²SCAN's mean masses were 8% off for the electrons of 12 semiconductors and 13% off for the holes of nine, which were mostly too light."}, "notes": ["A carrier's mass is the harmonic mean over directions.", "The distance to the next band is the least at one k-point, among the states within 0.1 eV of the edge.", "Values are capped at 50 mₑ. A heavier mass is only rough, and the interpolation's noise can make it far too light.", "Coordinates of k are in the reciprocal axes of the conventional cell.", "The remaining notes are on the crystal's structure and ground state.", "r²SCAN puts Cu's and Ag's filled d levels too high, so such a compound's gap is typically 0.6 to 1.1 eV too narrow, and can close."], "caution": "The crystal's structure or ground state is in some doubt; see the notes after the results.", "values": {"electron_mass_mₑ": 0.23, "electron_masses_by_direction_mₑ": {"in the ab plane": 0.21, "along c": 0.27}, "electron_density_of_states_mass_mₑ": 0.22, "effective_density_of_conduction_states_at_300_K_per_cm3": 2.6e+18, "conduction_bottom_at": "Γ", "distance_to_the_next_conduction_band_eV": 1.63, "hole_mass_mₑ": 1.2, "hole_masses_by_direction_mₑ": {"in the ab plane": 0.78, "along c": "over 50"}, "hole_density_of_states_mass_mₑ": 3.0, "effective_density_of_valence_states_at_300_K_per_cm3": 1.3e+20, "valence_top_at": "zone-boundary point k = (0.5, 0.5, 0)", "distance_to_the_next_valence_band_eV": 0.47}, "structure": {"cell": {"a": 5.548, "c": 11.576}, "sites": [["Ag", "4d", 0, 0.5, 0.25], ["Cd", "2a", 0, 0, 0], ["Si", "2b", 0, 0, 0.5], ["S", "8i", 0.2173, 0.2173, 0.3884]], "relaxed_in": "r²SCAN", "starting_structure": "a calculated one, made by putting other elements into a structure from the Materials Project or the Crystallography Open Database and relaxing it with the learned potential PET-OMat"}, "ground_state": {"method": "r²SCAN", "program": "dft", "energy_above_hull_meV_per_atom": 14, "magnetic_order": "none"}, "notes_on_the_results": {"notes": ["Holes, whose edge lies at the zone-boundary point k = (0.5, 0.5, 0): 0.78 mₑ in the ab plane and 240 along c, with a harmonic mean of 1.17. Their density-of-states mass, with all bands and valleys, is 3.00 mₑ. At the edge's own wavevector, the next band lies 0.61 eV lower. Among the states within 0.1 eV of the edge, that vertical distance falls to about 0.47 eV.", "The remaining notes are on the crystal's structure and ground state.", "The crystal lies 14 meV per atom above another structure of this formula, one built by analogy with a form of Li₂CdSiS₄, in space group Pmn2_1."]}, "run_times": {"this_property": ["r²SCAN single point with band energies, 2 runs (8 atoms, 75 k-points): 11 s (bands at 38 k-points) and 11 s (bands at 46 k-points) on 4 vCPUs (AMD EPYC).", "r²SCAN single point with band energies, 4 runs (8 atoms, 75 k-points): from 8 s (bands at 320 k-points) to 12 s (bands at 214 k-points) on 16 vCPUs (AMD EPYC), summing to 40 s.", "BoltzTraP2, band interpolation and Boltzmann transport (8 atoms, 3 bands, 458 irreducible k-points): 12 s on 4 vCPUs (AMD EPYC).", "Together these used 13 vCPU-minutes."]}}